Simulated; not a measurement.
{"formula": "PtSi", "space_group": "Pnma", "property": "electron–phonon coupling and superconductivity", "method": {"name": "An attempt at harmonic phonons and their coupling to the electrons by linear response in PBEsol, with spin–orbit coupling", "program": "dft", "known_error": "In our tests on 11 heavy superconductors it gave 0.4 to 3.4 times the measured transition temperatures, and typically 0.8 times."}, "notes": ["It's in PBEsol since the DFT code's linear response in r²SCAN doesn't take spin–orbit coupling."], "structure": {"cell": {"a": 5.614, "b": 3.609, "c": 5.955}, "sites": [["Pt", "4c", 0.0065, 0.25, 0.194], ["Si", "4c", 0.3219, 0.25, 0.9176]], "relaxed_in": "r²SCAN", "starting_structure": "a measured one from the Crystallography Open Database"}, "values": {"electron_phonon_coupling_lambda": null, "superconducting_temperature_K": null}, "measured": ["The measured resistivity is 31 μΩ cm, at an unstated temperature, by four-point probe, on a film (Cleary et al., Journal of the Optical Society of America B, 2010).", "The measured superconducting critical temperature is 1.01 K, by electrical resistance, on a 100 nm film (Prest et al., arXiv:1405.4119, 2014).", "A measured resistivity includes scattering by defects, and in a magnet by spins."], "ground_state": {"method": "r²SCAN", "program": "dft", "energy_above_hull_meV_per_atom": 0, "magnetic_order": "none"}, "notes_on_the_results": {"notes": ["No value is given. In PBEsol it has an imaginary harmonic phonon, of 1.6i meV at Γ, which is small enough to be an error of the meshes or the functional. In that phonon, Pt has 80% of the atoms' mean square displacement and Si 20%. That displacement is 100% along b. Of the mean square motion between Pt and its nearest neighbours (Si), 32% is along the bonds and the rest across them.", "The run wasn't on the structure given, but on the one to which it relaxes again in PBEsol without spin–orbit coupling."]}, "run_times": {"this_property": ["PBEsol single point, 2 runs (8 atoms): 3 s (72 k-points) and 12 s (756 k-points) on 4 vCPUs (AMD EPYC).", "PBEsol relaxation (8 atoms, 320 k-points, 8 steps): 59 s on 4 vCPUs (Intel Xeon).", "PBEsol+SOC DFPT electron–phonon coupling with its ground state, Boltzmann resistivity and Eliashberg equations, stopped early after an imaginary phonon (8 atoms, 324 k-points, 12-point q-mesh): 32 min on 60 vCPUs (Intel Xeon).", "Together these used 32 vCPU-hours."]}}